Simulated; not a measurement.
{"title": "Selective deposition: binding and first reactions of Hf(MeCp)₂Me₂ [dimethylbis(methylcyclopentadienyl)hafnium] on methylated amorphous SiO₂ (a model of SiOCH), with 2.8 Si–CH₃ and 1.4 OH per nm²", "notation": "A star marks what is bound to the surface. MeCp is methylcyclopentadienyl and Me is methyl.", "series": [{"series": "Selective deposition: Hf(MeCp)₂Me₂ [dimethylbis(methylcyclopentadienyl)hafnium] on each surface", "what_changes": "the surface"}, {"series": "Selective deposition: each precursor on methylated amorphous SiO₂ (a model of SiOCH), with 2.8 Si–CH₃ and 1.4 OH per nm²", "what_changes": "the precursor"}], "method": {"slab": "The slab was cut from a glass that the learned potential PET-MAD-S 1.6 quenched from the melt, and that r²SCAN+rVV10 relaxed to zero stress. Its lower part is held, and the cut bonds there are capped with H or OH. That potential chose which silanols to condense, and CH₃ then took the place of four of the six OH that were left. One OH lies in the open, and the other is sheltered, on a Si that also bears a CH₃. r²SCAN+rVV10 relaxed that, and found none of a learned potential's annealed forms lower. For this record DFT relaxed all but the 34 held atoms of the slab's 109 (Si₂₉C₄H₂₀O₅₆), in a periodic cell of 12.05 by 12.04 Å at 91° (1.45 nm²) that is 35 Å high.", "dft": "Plane-wave PAW DFT, with a cutoff of 540 eV (around which the plane waves fade out), the Γ point alone, Gaussian smearing of 0.01 eV and a dipole correction. Each gas is one molecule in a box, at the same cutoff. Structures were converged on r²SCAN+rVV10's own forces, to 0.03 eV/Å unless a doubt says otherwise, by our optimiser, in which a learned potential only chooses the next point. Each energy is then a single point with a search for lower electronic states, magnetic ones included. The values in HSE06-D3(BJ), optB88-vdW, rev-vdW-DF2 and ωB97M-V are such single points on r²SCAN+rVV10's structures, and not those methods' own minima or saddles.", "search_for_poses": "Poses of the whole molecule were proposed by the learned potential PET-MAD-S 1.6.0 and another learned potential, from 240 starts and by brief heating. DFT relaxed 7 of the lowest. The bound state is the lowest that stayed whole, of those and of the reactions' own starts, and a lower one may exist.", "search_for_reactions": "The sorts of reaction were chosen by rule, from the molecule's groups and the face's sites. Each was searched with the potential PET-MAD (PET-MAD-S 1.6, learned from r²SCAN without spin), with D3(BJ) added, from many docked starts at a few sites of each kind and from the lowest poses, by climbing from half-made bonds and by driving them. A second search with a learned potential proposed further paths. DFT followed the likeliest paths of the likeliest sorts, going by their tops and by how firmly their products are held. A product is its own path's, and a lower one may lie at another site. A saddle has a negative curvature in DFT, and was followed down on both sides. No barrier was searched for between the gas, the bound state and a path's own start. A lower path, or another reaction altogether, may exist.", "warnings": "The optimiser's points go through the program's interface for dynamics, which can warn of a trajectory's energy whenever the search jumps to an unrelated structure. A real change of electronic state at a given structure shows against its single point, and is then listed as a doubt.", "states": "All of these are r²SCAN+rVV10's, unless a key names another method. An atom's number is its place in the cell, and a bonded neighbour is any atom within about 1.3 times the sum of the covalent radii, which at a saddle can be a mere contact. Energies count from the surface before the step, with any arriving gas far away. An imaginary wavenumber is from DFT's curvature along a direction that the optimiser's model gave, so its size is a lower limit. A slab's gap and edges are those of the whole thin slab at its k-points, surface states and underside included, so they aren't the material's own. Where a molecule has no bound empty level, its LUMO is a state of its box. The dipole is the whole cell's, and is positive where its positive end is on top. Lists of vibrations hold the other atoms still, and so can give a smaller imaginary one. Positions are those of the molecule and the atoms that hold it, with the vacuum along +z."}, "known_errors": ["This method's transition states missed our check against measurements: r²SCAN+rVV10 put 18 of 19, mostly of small molecules on silicon and metals, lower against the gas than experiments do, and was off by 0.38 eV on average (76% of their mean size, or 3.7 decades in a rate at 250 °C), and rev-vdW-DF2 by 0.30 eV (59%). A second check judged r²SCAN+rVV10's mean errors by pass marks that we fixed beforehand. Its measurements are mostly of small molecules, and its desorptions mostly of weakly bound ones, near 200 K. The 55 free-energy barriers to desorption from metals were 22% off, mostly too high, which passes, but is no better than guessing one value for all (rev-vdW-DF2 was 30% off, mostly too low, and misses). Without Au and Ag r²SCAN+rVV10's error is 32%, which would miss. The 31 on bare oxides and graphite were 18% off, which passes (rev-vdW-DF2 was 29% off, and misses). The 20 prefactors of desorption were 1.5 decades off, mostly too high, which only just passes, but is no better than guessing one value for all. The 16 free-energy barriers to a first reaction on metals were 26% off, mostly too low, which misses (rev-vdW-DF2 was 26% off, mostly too low, and misses). The 14 free-energy barriers to a layer's decomposition on metals were 51% off, mostly too high, which misses, and is no better than guessing one value for all (rev-vdW-DF2 was 50% off, and misses). The worst was four times too high, in a perfect layer that left its fragments no free site, and 3 more layers gave no value. The 10 chances that a precursor reacts at a collision were 4.2 decades off, too high in 8, which misses, and is no better than guessing one value for all (rev-vdW-DF2 was 4.0 decades off, too high in 8, and misses). About half of those references are our estimates from the dose that saturates a face, whereas the calculation is for its best site. The 12 chances that H₂ or CH₄ reacts at a collision with a metal were 1.6 decades off, too high in 12, which passes (rev-vdW-DF2 was 1.0 decades off, too high in 10, and passes). The 43 full layers' densities were 27% off, which misses. On metals the outcome was right for 42 of 43 molecules that react on heating, and 18 of 27 that leave whole, which misses. Another 5 of its slowest cases hadn't ended. No rate was checked for a precursor of Mo, Ru or Hf, on a native oxide, or for any precursor on a layer.", "In r²SCAN+rVV10, 39 bound states moved by 0.02 eV on average (1% of the binding), and by 0.2 eV at most. The tops of 34 fastest reactions moved by 0.11 eV (11% of the barrier): four were lower by 0.1 to 0.5 eV, and three were higher, the worst by 0.8 and 1.2 eV. Once a slower reaction's top fell by 0.5 eV, which made it the fastest. Both searches share their potentials and their rules for sites, so they can miss the same path.", "Outside the rates, energies are electronic ones, extrapolated to no smearing, with no zero-point, thermal or entropy terms and no spin–orbit coupling. They hold for this slab and coverage, and the slab's size wasn't varied for this case.", "The face is one ideal slab, without steps, defects or impurities other than any that its description names, and it carries one such molecule in each cell.", "These are calculated steps on ideal slabs, and no forecast of whether or where a film grows, even where the methods agree. A rule that we built on such steps called 22 of 50 published cases of selective deposition rightly (44%), where always saying “no selectivity” gets 25.", "The SiOCH slab may not be in its lowest form. "], "doubts": ["This is one patch of 1.5 nm² of one glass, whose sites differ from each other and from other patches'. It has strained small rings, and hollows about 5 Å deep. Its methyls are all on top, where a real low-k film also has them inside, and often pores."], "binding": {"value": {"quantity": "adsorption energy, which is negative where it binds. With its sign turned it's the barrier to desorption, if none lies in the way of adsorption", "eV": {"r²SCAN+rVV10": -0.81, "HSE06-D3(BJ)": -0.95, "optB88-vdW": -1.02, "rev-vdW-DF2": -0.74, "ωB97M-V": -0.89}, "agreement": "The slab's 5 methods with dispersion agree on the sign, and span 0.28 eV, or 35% of r²SCAN+rVV10's value."}, "relaxed_poses_above_the_lowest_in_r²SCAN+rVV10_eV": "0.00, 0.02, 0.08, 0.11, 0.12, 0.13, 0.25. These are the relaxations' own energies, before any search for a lower magnetic state.", "held_by": "no bond or hydrogen bond, going by distances", "shortest_distances_Å": {"its H to the face's H": 1.83}, "states": {"the surface alone": {"bonded_neighbours_Å": {"H107": "O106 0.96"}, "bader_charges_e": {"H107": 0.61}, "gap_eV": {"r²SCAN+rVV10": 6.29, "HSE06-D3(BJ)": 7.33}, "band_edges_from_the_vacuum_eV": {"r²SCAN+rVV10": {"highest_filled": -7.73, "lowest_empty": -1.43}, "HSE06-D3(BJ)": {"highest_filled": -8.57, "lowest_empty": -1.24}}, "dipole_e_Å": -0.13}, "the free molecule": {"bonded_neighbours_Å": {"Hf110": "12 C at 2.24 to 2.56", "C137": "H139 1.09, H140 1.10, H138 1.10, Hf110 2.24", "H140": "C137 1.10"}, "bader_charges_e": {"Hf110": 2.17, "C137": -0.46, "H140": -0.04}, "homo_lumo_gap_eV": {"r²SCAN+rVV10": 4.4, "HSE06-D3(BJ)": 5.24}}, "the bound molecule": {"bonded_neighbours_Å": {"H107": "O106 0.97", "Hf110": "12 C at 2.24 to 2.56", "C137": "H138 1.09, H140 1.10, H139 1.10, Hf110 2.26", "H140": "C137 1.10"}, "bader_charges_e": {"H107": 0.62, "Hf110": 2.18, "C137": -0.46, "H140": -0.04, "sum over the atoms from the gas": 0.03}, "gap_eV": {"r²SCAN+rVV10": 4.32, "HSE06-D3(BJ)": 5.02}, "dipole_e_Å": -0.16}}, "vibrations": {"method": "r²SCAN+rVV10, harmonic, with imaginary wavenumbers written as negative", "moving_atoms": "C14H20Hf", "zero_point_energy_less_the_reactants_eV": 0.03, "wavenumbers_per_cm": [3243, 3239, 3225, 3223, 3221, 3205, 3204, 3202, 3115, 3106, 3082, 3082, 3069, 3068, 3060, 3056, 3017, 3007, 2983, 2970, 1524, 1521, 1496, 1494, 1481, 1473, 1461, 1443, 1439, 1438, 1437, 1431, 1418, 1415, 1401, 1399, 1383, 1380, 1266, 1264, 1261, 1258, 1162, 1122, 1096, 1088, 1071, 1070, 1056, 1054, 1045, 1043, 996, 991, 956, 951, 925, 921, 885, 872, 870, 859, 833, 829, 813, 804, 647, 644, 640, 637, 630, 629, 620, 611, 568, 497, 470, 448, 363, 360, 337, 332, 327, 299, 287, 275, 260, 244, 221, 208, 174, 170, 148, 143, 135, 134, 116, 73, 55, 50, 46, 36, 30, 25, 11]}, "positions_Å": "O106 10.78 24.98 15.85; H107 11.32 24.27 16.23; Hf110 14.36 24.68 18.88; C111 15.22 26.85 17.96; C112 14.15 26.50 17.11; C113 14.23 26.20 15.65; C114 12.97 26.54 17.89; C115 13.31 26.93 19.21; C116 14.71 27.11 19.25; H117 16.26 26.89 17.67; H118 14.38 27.12 15.07; H119 13.31 25.74 15.29; H120 15.07 25.54 15.41; H121 11.97 26.32 17.53; H122 12.63 27.05 20.04; H123 15.29 27.40 20.12; C124 16.79 24.46 19.36; C125 16.19 23.57 20.28; C126 16.27 23.65 21.77; C127 15.58 22.54 19.52; C128 15.82 22.77 18.15; C129 16.57 23.97 18.04; H130 17.34 25.35 19.62; H131 17.15 23.13 22.13; H132 15.40 23.20 22.24; H133 16.34 24.69 22.11; H134 15.00 21.72 19.93; H135 15.47 22.17 17.33; H136 16.89 24.42 17.12; C137 12.93 23.47 17.62; H138 12.96 22.40 17.81; H139 13.10 23.61 16.55; H140 11.92 23.82 17.89; C141 13.24 24.40 20.80; H142 13.26 23.35 21.13; H143 13.62 25.00 21.63; H144 12.20 24.68 20.65"}, "reactions": [{"sort": "exchange of its Me with the face's O–H", "equation": "O–H* + Hf(MeCp)₂Me₂ → O–Hf(MeCp)₂Me* + CH₄", "reacting_bonds": {"where_the_path's_search_began": "at an OH bonded to one Si, with that group's own hydrogen", "bonds_to_form": ["H107–C141", "Hf110–O106"], "bonds_to_break": ["O106–H107", "Hf110–C141"]}, "outcome": "One saddle was found on the path.", "values": [{"quantity": "barrier, from the bound molecule to the highest saddle", "eV": {"r²SCAN+rVV10": 0.43, "HSE06-D3(BJ)": 0.49, "optB88-vdW": 0.43, "rev-vdW-DF2": 0.45, "ωB97M-V": 0.49}, "agreement": "The slab's 5 methods with dispersion span 0.06 eV, or 14% of r²SCAN+rVV10's value."}, {"quantity": "energy of the highest saddle, from the reactants apart", "eV": {"r²SCAN+rVV10": -0.38, "HSE06-D3(BJ)": -0.46, "optB88-vdW": -0.59, "rev-vdW-DF2": -0.29, "ωB97M-V": -0.4}, "agreement": "The slab's 5 methods with dispersion agree on the sign, and span 0.30 eV, or 79% of r²SCAN+rVV10's value."}, {"quantity": "reaction energy with all the products on the surface, from the reactants apart", "eV": {"r²SCAN+rVV10": -2.78, "HSE06-D3(BJ)": -2.9, "optB88-vdW": -3.06, "rev-vdW-DF2": -2.67, "ωB97M-V": -2.87}, "agreement": "The slab's 5 methods with dispersion agree on the sign, and span 0.39 eV, or 14% of r²SCAN+rVV10's value."}, {"quantity": "reaction energy with the by-product in the gas, from the reactants apart", "eV": {"r²SCAN+rVV10": -2.62, "HSE06-D3(BJ)": -2.73, "optB88-vdW": -2.84, "rev-vdW-DF2": -2.52, "ωB97M-V": -2.7}, "agreement": "The slab's 5 methods with dispersion agree on the sign, and span 0.32 eV, or 12% of r²SCAN+rVV10's value."}, {"quantity": "desorption energy of the by-product, which includes the surface's relaxation afterwards, with no barrier searched for", "eV": {"r²SCAN+rVV10": 0.15, "HSE06-D3(BJ)": 0.17, "optB88-vdW": 0.21, "rev-vdW-DF2": 0.15, "ωB97M-V": 0.17}, "agreement": "The slab's 5 methods with dispersion agree on the sign, and span 0.06 eV, or 40% of r²SCAN+rVV10's value."}], "states": [{"state": "the path's start", "is": "a minimum", "energy_eV": -0.68, "lengths_Å": {"H107–C141": 2.03, "Hf110–O106": 3.58, "O106–H107": 0.97, "Hf110–C141": 2.27}, "bonded_neighbours_Å": {"O106": "H107 0.97, Si71 1.60", "H107": "O106 0.97", "Hf110": "12 C at 2.26 to 2.58", "C141": "H144 1.09, H142 1.10, H143 1.11, Hf110 2.27"}, "bader_charges_e": {"O106": -1.49, "H107": 0.63, "Hf110": 2.16, "C141": -0.52, "sum over the atoms from the gas": 0.04}, "gap_eV": {"r²SCAN+rVV10": 4.27, "HSE06-D3(BJ)": 5.05}, "dipole_e_Å": -0.12}, {"state": "the saddle", "is": "a saddle", "energy_eV": -0.38, "lengths_Å": {"H107–C141": 1.51, "Hf110–O106": 2.54, "O106–H107": 1.11, "Hf110–C141": 2.43}, "angles_deg": {"O106–H107–C141": 170, "Hf110–C141–H107": 65, "H107–O106–Hf110": 62, "C141–Hf110–O106": 63}, "imaginary_wavenumber_per_cm": 399, "bonded_neighbours_Å": {"O106": "H107 1.11, Si71 1.60, Hf110 2.54", "H107": "O106 1.11, Hf110 2.24", "Hf110": "H107 2.24, 12 C at 2.28 to 2.60, O106 2.54", "C141": "H143 1.09, H144 1.09, H142 1.10, Hf110 2.43"}, "bader_charges_e": {"O106": -1.52, "H107": 0.54, "Hf110": 2.21, "C141": -0.51}, "gap_eV": {"r²SCAN+rVV10": 4.3, "HSE06-D3(BJ)": 4.97}, "dipole_e_Å": -0.13}, {"state": "the path's end", "is": "a minimum", "energy_eV": -2.78, "lengths_Å": {"H107–C141": 1.09, "Hf110–O106": 1.99, "O106–H107": 5.56, "Hf110–C141": 6.31}, "bonded_neighbours_Å": {"O106": "Si71 1.59, Hf110 1.99", "H107": "C141 1.09", "Hf110": "O106 1.99, 11 C at 2.24 to 2.58", "C141": "H143 1.09, H144 1.09, H142 1.09, H107 1.09"}, "bader_charges_e": {"O106": -1.52, "H107": -0.01, "Hf110": 2.28, "C141": 0.0}, "gap_eV": {"r²SCAN+rVV10": 4.21, "HSE06-D3(BJ)": 5.0}, "dipole_e_Å": 0.13}, {"state": "the surface after the step", "is": "a minimum", "lengths_Å": {"Hf110–O106": 1.99}, "bonded_neighbours_Å": {"O106": "Si71 1.59, Hf110 1.99", "Hf110": "O106 1.99, 11 C at 2.24 to 2.58"}, "bader_charges_e": {"O106": -1.52, "Hf110": 2.28}, "gap_eV": {"r²SCAN+rVV10": 4.22, "HSE06-D3(BJ)": 4.99}, "band_edges_from_the_vacuum_eV": {"r²SCAN+rVV10": {"highest_filled": -5.45, "lowest_empty": -1.23}, "HSE06-D3(BJ)": {"highest_filled": -5.88, "lowest_empty": -0.88}}, "dipole_e_Å": 0.12}, {"state": "the leaving gas", "is": "a molecule of CH₄", "lengths_Å": {"H107–C141": 1.09}, "bonded_neighbours_Å": {"H107": "C141 1.09", "C141": "H144 1.09, H107 1.09, H143 1.09, H142 1.09"}, "bader_charges_e": {"H107": -0.01, "C141": 0.02}, "homo_lumo_gap_eV": {"r²SCAN+rVV10": 9.74, "HSE06-D3(BJ)": 10.18}}], "vibrations_at_its_top": {"method": "r²SCAN+rVV10, harmonic, with imaginary wavenumbers written as negative", "moving_atoms": "C14H21HfO", "zero_point_energy_less_the_reactants_eV": -0.01, "wavenumbers_per_cm": [3253, 3241, 3237, 3230, 3227, 3217, 3214, 3213, 3116, 3113, 3110, 3090, 3076, 3076, 3071, 3063, 3019, 3011, 2993, 2991, 1779, 1530, 1527, 1497, 1494, 1480, 1476, 1458, 1453, 1446, 1438, 1431, 1421, 1414, 1403, 1398, 1394, 1388, 1383, 1272, 1269, 1262, 1259, 1226, 1187, 1156, 1093, 1089, 1074, 1072, 1057, 1056, 1044, 1042, 998, 990, 983, 954, 954, 922, 911, 886, 879, 872, 869, 837, 826, 818, 813, 785, 681, 648, 647, 632, 631, 626, 618, 608, 529, 468, 454, 379, 354, 345, 338, 336, 319, 304, 298, 285, 276, 268, 253, 244, 215, 180, 176, 173, 166, 155, 136, 123, 115, 83, 65, 50, 46, 40, 25, 21, -310]}, "positions_Å": {"the saddle": "Si71 10.33 0.71 14.53; O106 11.22 0.83 15.85; H107 10.98 1.53 16.68; Hf110 11.75 0.09 18.22; C111 10.44 -1.65 19.56; C112 9.44 -0.78 19.05; C113 8.46 0.00 19.85; C114 9.50 -0.86 17.64; C115 10.50 -1.80 17.28; C116 11.07 -2.30 18.47; H117 10.67 -1.79 20.60; H118 7.49 -0.51 19.85; H119 8.29 1.00 19.43; H120 8.77 0.12 20.88; H121 8.87 -0.30 16.97; H122 10.76 -2.10 16.27; H123 11.85 -3.04 18.54; C124 13.74 -0.18 16.71; C125 13.93 1.07 17.36; C126 14.04 2.39 16.68; C127 14.13 0.79 18.73; C128 14.04 -0.61 18.92; C129 13.83 -1.21 17.66; H130 13.54 -0.30 15.66; H131 15.05 2.53 16.28; H132 13.83 3.22 17.37; H133 13.34 2.46 15.84; H134 14.29 1.53 19.50; H135 14.13 -1.12 19.87; H136 13.74 -2.26 17.46; C137 11.73 0.89 20.35; H138 12.24 1.86 20.42; H139 12.24 0.22 21.05; H140 10.72 1.05 20.75; C141 10.78 2.30 17.96; H142 10.29 2.92 17.20; H143 10.03 2.17 18.74; H144 11.58 2.93 18.37", "the surface after the step": "Si71 10.37 0.69 14.52; O106 11.28 0.80 15.82; Hf110 11.75 0.25 17.68; C111 10.79 -1.25 19.47; C112 9.71 -0.41 19.11; C113 8.95 0.48 20.04; C114 9.39 -0.68 17.76; C115 10.25 -1.71 17.30; C116 11.11 -2.07 18.36; H117 11.26 -1.29 20.44; H118 8.11 -0.07 20.48; H119 8.54 1.35 19.52; H120 9.58 0.85 20.85; H121 8.64 -0.17 17.18; H122 10.26 -2.14 16.31; H123 11.87 -2.83 18.31; C124 14.05 0.11 16.67; C125 14.03 1.35 17.34; C126 14.17 2.68 16.69; C127 13.90 1.07 18.72; C128 13.85 -0.33 18.90; C129 13.93 -0.93 17.62; H130 14.09 -0.01 15.60; H131 15.22 2.85 16.41; H132 13.87 3.48 17.36; H133 13.57 2.75 15.78; H134 13.85 1.81 19.50; H135 13.76 -0.85 19.84; H136 13.94 -1.99 17.40; C137 11.13 2.20 18.60; H138 11.76 3.00 18.21; H139 11.17 2.26 19.69; H140 10.10 2.42 18.30"}}, {"sort": "exchange of its MeCp with the face's O–H", "equation": "O–H* + Hf(MeCp)₂Me₂ → O–Hf(MeCp)Me₂* + MeCpH", "reacting_bonds": {"where_the_path's_search_began": "at an OH bonded to one Si, with that group's own hydrogen", "bonds_to_form": ["H107–C124", "Hf110–O106"], "bonds_to_break": ["O106–H107"], "bonds_free_to_break_or_stay": ["Hf110–C124", "Hf110–C125", "Hf110–C127", "Hf110–C128", "Hf110–C129"]}, "outcome": "One saddle was found on the path.", "values": [{"quantity": "barrier, from the bound molecule to the highest saddle", "eV": {"r²SCAN+rVV10": 1.28, "HSE06-D3(BJ)": 1.39, "optB88-vdW": 1.21, "rev-vdW-DF2": 1.29, "ωB97M-V": 1.44}, "agreement": "The slab's 5 methods with dispersion span 0.23 eV, or 18% of r²SCAN+rVV10's value."}, {"quantity": "energy of the highest saddle, from the reactants apart", "eV": {"r²SCAN+rVV10": 0.47, "HSE06-D3(BJ)": 0.44, "optB88-vdW": 0.19, "rev-vdW-DF2": 0.55, "ωB97M-V": 0.55}, "agreement": "The slab's 5 methods with dispersion agree on the sign, and span 0.36 eV, or 77% of r²SCAN+rVV10's value."}, {"quantity": "reaction energy with all the products on the surface, from the reactants apart", "eV": {"r²SCAN+rVV10": -0.92, "HSE06-D3(BJ)": -1.12, "optB88-vdW": -1.35, "rev-vdW-DF2": -0.88, "ωB97M-V": -1.02}, "agreement": "The slab's 5 methods with dispersion agree on the sign, and span 0.47 eV, or 51% of r²SCAN+rVV10's value."}, {"quantity": "reaction energy with the by-product in the gas, from the reactants apart", "eV": {"r²SCAN+rVV10": -0.43, "HSE06-D3(BJ)": -0.61, "optB88-vdW": -0.71, "rev-vdW-DF2": -0.48, "ωB97M-V": -0.44}, "agreement": "The slab's 5 methods with dispersion agree on the sign, and span 0.28 eV, or 65% of r²SCAN+rVV10's value."}, {"quantity": "desorption energy of the by-product, which includes the surface's relaxation afterwards, with no barrier searched for", "eV": {"r²SCAN+rVV10": 0.49, "HSE06-D3(BJ)": 0.5, "optB88-vdW": 0.64, "rev-vdW-DF2": 0.4, "ωB97M-V": 0.57}, "agreement": "The slab's 5 methods with dispersion agree on the sign, and span 0.24 eV, or 49% of r²SCAN+rVV10's value."}], "states": [{"state": "the saddle", "is": "a saddle", "energy_eV": 0.47, "lengths_Å": {"H107–C124": 1.37, "Hf110–O106": 2.24, "O106–H107": 1.26, "Hf110–C124": 3.58, "Hf110–C125": 3.56, "Hf110–C127": 2.91, "Hf110–C128": 2.53, "Hf110–C129": 3.07}, "angles_deg": {"O106–H107–C124": 167, "Hf110–C124–H107": 45, "H107–O106–Hf110": 102, "C124–Hf110–O106": 47, "C125–Hf110–O106": 56, "C127–Hf110–O106": 78, "C128–Hf110–O106": 86, "C129–Hf110–O106": 65}, "imaginary_wavenumber_per_cm": 948, "bonded_neighbours_Å": {"O106": "Si71 1.62, Hf110 2.24", "H107": "C124 1.37", "Hf110": "8 C at 2.21 to 2.55, O106 2.24", "C124": "H130 1.08, H107 1.37, C129 1.43, C125 1.44", "C125": "C127 1.38, C124 1.44, C126 1.49", "C127": "H134 1.08, C125 1.38, C128 1.44", "C128": "H135 1.08, C129 1.39, C127 1.44, Hf110 2.53", "C129": "H136 1.08, C128 1.39, C124 1.43"}, "bader_charges_e": {"O106": -1.5, "H107": 0.45, "Hf110": 2.3, "C124": -0.21, "C125": -0.02, "C127": -0.12, "C128": -0.23, "C129": -0.07}, "gap_eV": {"r²SCAN+rVV10": 3.38, "HSE06-D3(BJ)": 4.19}, "dipole_e_Å": -0.17}, {"state": "the path's end", "is": "a minimum", "energy_eV": -0.92, "lengths_Å": {"H107–C124": 1.1, "Hf110–O106": 1.97, "O106–H107": 2.85, "Hf110–C124": 4.0, "Hf110–C125": 4.83, "Hf110–C127": 4.87, "Hf110–C128": 4.13, "Hf110–C129": 3.5}, "bonded_neighbours_Å": {"O106": "Si71 1.60, Hf110 1.97", "H107": "C124 1.10", "Hf110": "O106 1.97, C141 2.20, C137 2.21, C116 2.47, C111 2.47, C115 2.51, C112 2.55, C114 2.55", "C124": "H107 1.10, H130 1.10, C129 1.49, C125 1.50", "C125": "C127 1.35, C126 1.49, C124 1.50", "C127": "H134 1.08, C125 1.35, C128 1.45", "C128": "H135 1.08, C129 1.35, C127 1.45", "C129": "H136 1.08, C128 1.35, C124 1.49"}, "bader_charges_e": {"O106": -1.52, "H107": 0.04, "Hf110": 2.33, "C124": 0.0, "C125": -0.03, "C127": -0.04, "C128": -0.03, "C129": -0.07}, "gap_eV": {"r²SCAN+rVV10": 3.74, "HSE06-D3(BJ)": 4.5}, "dipole_e_Å": -0.05}, {"state": "the surface after the step", "is": "a minimum", "lengths_Å": {"Hf110–O106": 1.95}, "bonded_neighbours_Å": {"O106": "Si71 1.60, Hf110 1.95", "Hf110": "O106 1.95, C137 2.21, C141 2.21, C115 2.48, C116 2.48, C111 2.51, C114 2.52, C112 2.55"}, "bader_charges_e": {"O106": -1.52, "Hf110": 2.34}, "gap_eV": {"r²SCAN+rVV10": 4.66, "HSE06-D3(BJ)": 5.45}, "band_edges_from_the_vacuum_eV": {"r²SCAN+rVV10": {"highest_filled": -5.94, "lowest_empty": -1.28}, "HSE06-D3(BJ)": {"highest_filled": -6.46, "lowest_empty": -1.01}}, "dipole_e_Å": 0.02}]}], "rates": {"about": "Rates are by transition-state theory, from each named method's energies on r²SCAN+rVV10's structures, with a value for each temperature. The spread is the range of the methods' logarithms. rev-vdW-DF2 and optB88-vdW are close kin, so their agreement shows little. Gases are ideal, with their translation, rigid rotation, symmetry number and spin. Calculated vibrations are r²SCAN+rVV10's harmonic ones, of the whole molecule and of the surface's light atoms that it engages. A small imaginary one counts as real, and any under 50 cm⁻¹ is raised to that. Estimated vibrations come from a rule of ours, which turns a gas's rigid motions into soft vibrations and is fitted to calculated ones, so their prefactors are only typical ones. On 919 calculated states, most of them outside that fit, it misses the free energy's thermal part by 12% on average (about 13-fold in a rate at 280 °C), and by far more with bulky ligands, so it's shifted to match a like calculated state where there is one. Every site is taken to cover 0.2 nm², to match the calculated one, to ignore its neighbours and to trap each molecule that strikes it while it's empty. Desorption follows from that by detailed balance. “At once” marks a constant over kT/h, about 10¹³ s⁻¹, where this theory fails and no spread is given. A reaction's rate is how fast an unreacted site is converted for good, if that were its only reaction. A product can fall back until its by-product leaves, or until a further step uses it up, which is assumed to take a second. Only the time that a site spends unreacted is counted, so a rate can exceed that step's. The rate includes the wait for a molecule, so it can't exceed the collisions, and methods that all reach that limit may still differ on the barrier. Tunnelling, other conformers and a weakly bound molecule's free gliding are left out, so the spread isn't the whole error. These are single steps on an ideal face, and not rates of growth.", "celsius": [150, 250, 350, 450], "gas_pressure_Pa": 10, "log10_collisions_with_a_site_per_second": [4.1, 4.1, 4.0, 4.0], "the_whole_molecule": {"vibrations": "calculated", "entropy_of_adsorption_J_per_mol_K_at_250_C_and_1_bar": -188, "desorption": {"log10_prefactor_per_second_at_250_C": 17.7, "arrhenius_activation_energy_eV_at_250_C": {"r²SCAN+rVV10": 0.69, "rev-vdW-DF2": 0.62, "optB88-vdW": 0.9, "HSE06-D3(BJ)": 0.83, "ωB97M-V": 0.77}, "log10_rate_constant_per_second": {"r²SCAN+rVV10": [9.4, 11.0, 12.1, 12.8], "rev-vdW-DF2": [10.3, 11.7, 12.7, "at once"], "optB88-vdW": [6.9, 9.0, 10.4, 11.3], "HSE06-D3(BJ)": [7.8, 9.7, 11.0, 11.9], "ωB97M-V": [8.5, 10.3, 11.4, 12.3], "spread": [3.4, 2.7, 2.3, null]}}, "log10_share_of_sites_taken_if_it_did_not_react": {"r²SCAN+rVV10": [-5.3, -6.9, -8.0, -8.8], "rev-vdW-DF2": [-6.2, -7.6, -8.6, -9.3], "optB88-vdW": [-2.8, -4.9, -6.3, -7.3], "HSE06-D3(BJ)": [-3.7, -5.6, -6.9, -7.9], "ωB97M-V": [-4.4, -6.2, -7.4, -8.3], "spread": [3.4, 2.7, 2.3, 2.0]}}, "reactions": [{"equation": "O–H* + Hf(MeCp)₂Me₂ → O–Hf(MeCp)₂Me* + CH₄", "vibrations": "calculated", "over_its_transition_state_from_the_bound_molecule": {"log10_prefactor_per_second_at_250_C": 11.2, "arrhenius_activation_energy_eV_at_250_C": {"r²SCAN+rVV10": 0.36, "rev-vdW-DF2": 0.38, "optB88-vdW": 0.36, "HSE06-D3(BJ)": 0.42, "ωB97M-V": 0.42}, "log10_rate_constant_per_second": {"r²SCAN+rVV10": [6.9, 7.8, 8.3, 8.7], "rev-vdW-DF2": [6.7, 7.6, 8.2, 8.6], "optB88-vdW": [7.0, 7.8, 8.4, 8.8], "HSE06-D3(BJ)": [6.3, 7.2, 7.9, 8.3], "ωB97M-V": [6.2, 7.2, 7.8, 8.3], "spread": [0.8, 0.6, 0.6, 0.5]}}, "log10_reverse_rate_constant_per_second": {"r²SCAN+rVV10": [-17.5, -12.3, -8.7, -6.2], "rev-vdW-DF2": [-17.3, -12.1, -8.6, -6.1], "optB88-vdW": [-18.2, -12.9, -9.3, -6.6], "HSE06-D3(BJ)": [-18.0, -12.7, -9.1, -6.5], "ωB97M-V": [-18.3, -13.0, -9.3, -6.7], "spread": [1.0, 0.9, 0.7, 0.6]}, "desorption_of_its_by_product": {"log10_prefactor_per_second_at_250_C": 12.9, "arrhenius_activation_energy_eV_at_250_C": {"r²SCAN+rVV10": 0.04, "rev-vdW-DF2": 0.04, "optB88-vdW": 0.11, "HSE06-D3(BJ)": 0.06, "ωB97M-V": 0.06}, "log10_rate_constant_per_second": {"r²SCAN+rVV10": [12.3, 12.4, 12.5, 12.5], "rev-vdW-DF2": [12.4, 12.5, 12.6, 12.6], "optB88-vdW": [11.6, 11.9, 12.0, 12.1], "HSE06-D3(BJ)": [12.2, 12.3, 12.4, 12.4], "ωB97M-V": [12.2, 12.3, 12.4, 12.4], "spread": [0.8, 0.6, 0.6, 0.5]}}, "log10_chance_that_a_colliding_molecule_reacts_before_it_leaves": {"r²SCAN+rVV10": [-2.5, -3.2, -3.8, -4.1], "rev-vdW-DF2": [-3.6, -4.1, -4.5, -4.7], "optB88-vdW": [-0.3, -1.2, -2.0, -2.6], "HSE06-D3(BJ)": [-1.6, -2.5, -3.1, -3.6], "ωB97M-V": [-2.3, -3.1, -3.6, -4.0], "spread": [3.3, 2.9, 2.5, 2.1]}, "log10_rate_per_site_per_second_if_it_were_the_only_reaction": {"r²SCAN+rVV10": [1.7, 0.8, 0.3, -0.1], "rev-vdW-DF2": [0.6, 0.0, -0.4, -0.7], "optB88-vdW": [3.9, 2.9, 2.0, 1.4], "HSE06-D3(BJ)": [2.6, 1.6, 0.9, 0.5], "ωB97M-V": [1.9, 1.0, 0.4, 0.0], "spread": [3.3, 2.9, 2.4, 2.1]}}, {"equation": "O–H* + Hf(MeCp)₂Me₂ → O–Hf(MeCp)Me₂* + MeCpH", "vibrations": "calculated and estimated", "over_its_transition_state_from_the_bound_molecule": {"log10_prefactor_per_second_at_250_C": 11.2, "log10_rate_constant_per_second": {"r²SCAN+rVV10": [-3.2, -0.4, 1.4, 2.8], "rev-vdW-DF2": [-3.3, -0.5, 1.4, 2.7], "optB88-vdW": [-2.3, 0.3, 2.0, 3.3], "HSE06-D3(BJ)": [-4.4, -1.4, 0.6, 2.1], "ωB97M-V": [-5.1, -1.9, 0.2, 1.7], "spread": [2.8, 2.2, 1.8, 1.6]}}, "log10_rate_per_site_per_second_if_it_were_the_only_reaction": {"r²SCAN+rVV10": [-8.5, -7.4, -6.6, -6.0], "rev-vdW-DF2": [-9.5, -8.2, -7.3, -6.6], "optB88-vdW": [-5.1, -4.6, -4.3, -4.0], "HSE06-D3(BJ)": [-8.1, -7.1, -6.3, -5.8], "ωB97M-V": [-9.4, -8.1, -7.2, -6.6], "spread": [4.4, 3.6, 3.0, 2.6]}}]}, "run_times": ["placing of the adsorbate's starts, by geometry alone: 7 s on 4 vCPUs (Intel Xeon).", "relaxations with a learned potential, and not DFT, 2 runs (144 atoms): 1 to 39 s each on one shared H100.", "anneals by molecular dynamics, and relaxations with a learned potential, and not DFT, 3 runs (130 to 144 atoms): 29 to 34 s each on one shared H100.", "search for poses with the learned potential PET-MAD-S 1.6.0 and D3 (144 atoms): 1,702 s on 16 vCPUs (Intel Xeon).", "r²SCAN+rVV10 relaxation, with the learned potential PET-MAD choosing the steps, 15 runs (109 to 144 atoms): 38 to 350 s each on 16 vCPUs (AMD EPYC, Intel Xeon).", "r²SCAN+rVV10 single point, with a search for lower electronic states, 15 runs (109 to 144 atoms): 52 to 545 s each on 16 vCPUs (AMD EPYC, Intel Xeon).", "r²SCAN+rVV10 relaxation of a molecule in the DFT code, with the learned potential PET-MAD choosing the steps (35 atoms): 57 s on 16 vCPUs (AMD EPYC).", "r²SCAN+rVV10 single point of a molecule in the DFT code, with a search for lower electronic states (35 atoms): 74 s on 16 vCPUs (AMD EPYC).", "search for the step's paths with the learned potential PET-MAD and D3(BJ), 2 runs (144 atoms): 3,757 to 4,352 s each on 32 vCPUs (AMD EPYC, Intel Xeon).", "first guesses at the step's saddles with the learned potential PET-MAD and D3(BJ), 2 runs (144 atoms): 515 to 563 s each on 16 vCPUs (AMD EPYC).", "searches for saddles and their ends with a learned potential, and not DFT, 6 runs (144 atoms): 28 to 228 s each on one shared H100.", "turning groups about their bonds, with no energies, 2 runs: 3 to 4 s each on 4 vCPUs (AMD EPYC).", "checks of the proposed structures with the learned potential PET-MAD and D3(BJ), 2 runs (144 atoms): 413 to 2,355 s each on 8 vCPUs (AMD EPYC).", "r²SCAN+rVV10 search for saddles and their ends in the DFT code, with the learned potential PET-MAD choosing the steps, 2 runs (144 atoms): 1,164 to 2,674 s each on 32 vCPUs (Intel Xeon).", "r²SCAN+rVV10 relaxation of a molecule in the DFT code, with the learned potential PET-MAD choosing the steps, 2 runs (5 to 14 atoms): 25 to 32 s each on 8 vCPUs (AMD EPYC, Intel Xeon).", "r²SCAN+rVV10 single point of a molecule in the DFT code, with a search for lower electronic states, 2 runs (5 to 14 atoms): 46 to 62 s each on 8 vCPUs (AMD EPYC, Intel Xeon).", "rev-vdW-DF2 single point of a molecule in the DFT code, with a search for lower electronic states (35 atoms): 54 s on 16 vCPUs (AMD EPYC).", "optB88-vdW single point of a molecule in the DFT code, with a search for lower electronic states (35 atoms): 38 s on 16 vCPUs (AMD EPYC).", "HSE06-D3(BJ) single point of a molecule in the DFT code, with a search for lower electronic states (35 atoms): 10 s on one H200.", "ωB97M-V single point of a molecule in the DFT code, with a search for lower electronic states (35 atoms): 29 s on one H200.", "rev-vdW-DF2 single point of a molecule in the DFT code, with a search for lower electronic states, 2 runs (5 to 14 atoms): 10 to 67 s each on 8 vCPUs (AMD EPYC, Intel Xeon).", "optB88-vdW single point of a molecule in the DFT code, with a search for lower electronic states, 2 runs (5 to 14 atoms): 10 to 65 s each on 8 vCPUs (AMD EPYC, Intel Xeon).", "HSE06-D3(BJ) single point of a molecule in the DFT code, with a search for lower electronic states, 2 runs (5 to 14 atoms): 13 to 97 s each on 8 vCPUs (AMD EPYC, Intel Xeon).", "ωB97M-V single point of a molecule in the DFT code, with a search for lower electronic states, 2 runs (5 to 14 atoms): 173 to 218 s each on 8 vCPUs (Intel Xeon).", "rev-vdW-DF2 single point, with a search for lower electronic states, 2 runs (109 to 144 atoms): 49 to 64 s each on 16 vCPUs (AMD EPYC, Intel Xeon).", "optB88-vdW single point, with a search for lower electronic states, 2 runs (109 to 144 atoms): 37 to 84 s each on 16 vCPUs (AMD EPYC, Intel Xeon).", "HSE06-D3(BJ) single point, with a search for lower electronic states (109 atoms): 16 s on one H200.", "ωB97M-V single point, with a search for lower electronic states (109 atoms): 30 s on one H200.", "rev-vdW-DF2 single points on 4 structures in the DFT code, with a search for lower electronic states, 2 runs (144 atoms): 270 to 855 s each on 16 vCPUs (Intel Xeon).", "optB88-vdW single points on 4 structures in the DFT code, with a search for lower electronic states, 2 runs (144 atoms): 255 to 271 s each on 16 vCPUs (AMD EPYC).", "HSE06-D3(BJ) single points on 4 structures in the DFT code, with a search for lower electronic states, 2 runs (144 atoms): 1,169 to 1,501 s each on 16 vCPUs (Intel Xeon).", "ωB97M-V single points on 4 structures in the DFT code, with a search for lower electronic states (144 atoms): 5,558 s on 16 vCPUs (Intel Xeon).", "a run of the DFT code that needed more memory (144 atoms): 4,610 s on 16 vCPUs (Intel Xeon).", "ωB97M-V single points on 4 structures in the DFT code, with a search for lower electronic states (144 atoms): 3,142 s on 32 vCPUs (AMD EPYC).", "r²SCAN+rVV10 force constants by finite differences in the DFT code, 21 runs (35 to 144 atoms): 116 to 2,881 s each on 16 vCPUs (AMD EPYC, Intel Xeon).", "HSE06-D3(BJ) single point, with a search for lower electronic states (144 atoms): 584 s on 16 vCPUs (Intel Xeon).", "ωB97M-V single point, with a search for lower electronic states (144 atoms): 2,854 s on 16 vCPUs (Intel Xeon).", "r²SCAN+rVV10 force constants by finite differences in the DFT code (5 atoms): 207 s on 8 vCPUs (Intel Xeon)."]}